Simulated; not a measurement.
{"formula": "Au3ScO6", "space_group": "P-1", "property": "doping limits", "method": {"name": "r²SCAN supercells of the charged native defects, at one k-point, corrected for their size, and set against HSE06's band edges", "program": "VASP 6.6.1, with our DFT code for the band edges and the permittivity, and pydefect 0.10.1 for the correction", "known_error": "Where two crystals' limits differed by 0.75 eV or more, the one with the lower value had reached the higher measured carrier density in 26 of 26 p-type pairs, mostly against three oxides, and 36 of 47 n-type ones, and in wide gaps the limits can be too hopeful by 0.7 eV or more."}, "notes": ["The limits are from vacancies of Au, Sc and O; interstitial Au, Sc and O; the antisites O on Sc, O on Au, Sc on O, Au on O and Au on Sc. Net charges are in brackets, with any spin. With its electrons paired, each is taken at its usual charges, or, if it has none, at growing charges of both signs, up to one that is too great for it, and beyond 4 only as far as its ions' full charges lead. Unpaired electrons are tried where one of those states has a level for them. A listed state needn't be the defect's stable one anywhere in the gap, and at a high charge may include carriers that the host traps beside it. The supercell has 60 atoms, and its images lie 9.6 Å apart. There, at one mean-value k-point, away from Γ, VASP relaxed 131 defect structures with PBEsol, and then, with r²SCAN, each defect's best at each charge that it held. A relaxation stops, often at its first step in the second functional, once it is predicted to gain under 4 meV more in the first or 8 meV in the second, and that gain is counted. One that runs out of steps may have up to 50 meV left. The size correction (after Kumagai and Oba) uses a static permittivity of 9.4 to 12.9 by axis.", "A limit is the Fermi level at which the first of these native defects costs nothing, and says nothing of whether a dopant dissolves or is shallow.", "The remaining notes are on the crystal's structure and ground state.", "In our tests on compounds of Rh, Ir, Pd, Pt or Au with oxygen or a halogen, the gap in r²SCAN was typically 30 to 50% narrower than HSE06's, which may itself be too wide."], "structure": {"cell": {"a": 4.367, "b": 5.727, "c": 5.832, "alpha": 67.9, "beta": 87.1, "gamma": 90.82}, "sites": [["Au", "1a", 0, 0, 0], ["Au", "1e", 0.5, 0.5, 0], ["Au", "1f", 0.5, 0, 0.5], ["Sc", "1g", 0, 0.5, 0.5], ["O", "2i", 0.1793, 0.1435, 0.6517], ["O", "2i", 0.2393, 0.6884, 0.154], ["O", "2i", 0.3172, 0.6549, 0.6745]], "relaxed_in": "r²SCAN", "starting_structure": "a guess, made by putting other elements into another crystal's structure, and relaxing or resizing it with learned potentials"}, "values": {"host_band_gap_eV": 2.54, "p_type_limit_above_valence_band_eV": -0.25, "n_type_limit_below_conduction_band_eV": 0.13, "growth_for_these_limits": "the one that needs the least gas", "are_only_lower_bounds": true}, "ground_state": {"method": "r²SCAN", "program": "our DFT code", "energy_above_hull_meV_per_atom": 0, "magnetic_order": "none"}, "notes_on_the_results": {"notes": ["Aligned by the mean electrostatic potential, HSE06's valence-band top lies 0.84 eV below r²SCAN's, and its conduction-band bottom 0.47 eV above r²SCAN's, whose gap is 1.23 eV with the supercell's settings. These values leave out spin–orbit coupling, which narrows the ground state's gap by 0.02 eV. In compounds of Au, HSE06's gap may err either way, and the limits with it, which we haven't checked. The chemical potentials are bounded by the crystal's competing phases, calculated in our DFT code with r²SCAN at 0 K, and by O₂ at 1000 K and 1 bar, with free energies from CODATA and the NIST-JANAF tables. Any lower form of its own formula is ignored.", "p-type limit: −0.25 eV, counted from the valence-band top into the gap, and so inside the band. Only with the Fermi level there would interstitial Sc (3+) cost nothing. In a gap this wide, the error in that edge leaves it open whether p-type doping is hindered. This is with chemical potentials, counted from the elements at 0 K, of 0.00 eV for Au, −9.22 eV for Sc and −0.28 eV for O, in equilibrium with elemental Au and solid Sc₂O₃ from the Materials Project. By these energies the crystal can't form from O₂ at 1000 K and 1 bar (−1.10 eV for O), so the growth that needs the least of that gas is taken, whether or not it is the best. For p-type doping it is usually the worst.", "In that growth, with the Fermi level at the valence-band top, the formation energies, in the order in which the donors would pin it, are 0.75 eV for interstitial Sc (3+), 1.22 eV for interstitial Au (3+), 1.98 eV for Sc on O (3+), 1.77 eV for interstitial Au (2+, spin 1/2), 2.95 eV for Sc on O (2+, spin 1/2), 2.22 eV for Au on O (+), 2.47 eV for interstitial Au (+), 5.45 eV for O on Sc (2+, spin 3/2), 4.09 eV for Sc on O (+, spin 1) and 5.12 eV for O on Sc (+, spin 1). Where a defect costs more at a greater charge, by these energies it never takes that charge with the Fermi level in the gap. Interstitial Sc (3+) has 6 O at 2.04 to 2.15 Å, and 2 Sc atoms have moved 0.7 Å away from it.", "n-type limit: 0.13 eV, counted from the conduction-band bottom into the gap. With the Fermi level there, Au on Sc (2−) costs nothing. By HSE06's edges that is too near the edge to tell whether n-type doping is hindered. This is in the same growth.", "In that growth, with the Fermi level at the conduction-band bottom, the formation energies, in the order in which the acceptors would pin it, are −0.26 eV for Au on Sc (2−), 0.31 eV for the Sc vacancy (3−), 0.40 eV for the Au vacancy (3−), 0.40 eV for Au on Sc (−, spin 1/2), 1.20 eV for the Sc vacancy (2−, spin 1/2), 2.23 eV for O on Au (3−), 2.30 eV for O on Sc (3−), 1.56 eV for interstitial O (2−), 1.99 eV for O on Au (2−, spin 1/2), 2.32 eV for the Au vacancy (2−, spin 1/2), 2.34 eV for O on Sc (2−, spin 1/2), 3.84 eV for Au on O (3−), 2.89 eV for Au on O (2−, spin 1/2), 1.55 eV for interstitial O (−, spin 1/2), 2.47 eV for O on Au (−), 3.18 eV for Au on O (−), 3.74 eV for O on Sc (−) and 5.34 eV for Sc on O (−). Where a defect costs more at a greater charge, by these energies it never takes that charge with the Fermi level in the gap. For a lower form of Sc on O (−) and Sc on O (3−) there is only a rough estimate from PBEsol, by which each would pin the Fermi level later. Au on Sc (2−) has 6 O at 2.11 to 2.24 Å, where Sc had 6 O at 2.08 to 2.13 Å.", "The O vacancy (2+), the O vacancy (+), O on Sc (3+), O on Au (+), Sc on O (5+), Sc on O (4+), Au on O (3+) and Au on O (2+) are left out, since each doesn't hold that charge here, and takes electrons from the valence band or from distant atoms. O on Sc (5−), O on Sc (4−), O on Au (5−) and O on Au (4−) are left out, since each doesn't hold that charge here, and gives electrons to the conduction band or to distant atoms. Whether a defect holds a charge was tested only in PBEsol or r²SCAN, so a state that is left out might be held with the Fermi level between r²SCAN's band edge and HSE06's. Both limits lie beyond r²SCAN's own band edges, so such a state could pin the Fermi level sooner. A hole or an electron in a wide orbital that is made of a band's own states is taken to move with that band's edge from r²SCAN to HSE06. The formation energies above include that change, which is 0.84 eV for O on Sc (+, spin 1), 1.68 eV for O on Sc (2+, spin 3/2), 0.84 eV for the Au vacancy (2−, spin 1/2) and 0.94 eV for Au on O (3−).", "A self-trapped electron in the perfect crystal, which isn't counted here, costs nothing with the Fermi level perhaps 0.19 eV below the conduction-band bottom, so by this method it pins the Fermi level there first."]}, "run_times": {"this_property": ["Our DFT code, r²SCAN single point (10 atoms, 72 k-points): 9 s on 4 vCPUs (AMD EPYC).", "Our DFT code, HSE06 single point with band energies (10 atoms, 120 k-points, bands at 4 k-points): 76 s on 16 vCPUs (AMD EPYC).", "Our DFT code, r²SCAN single point with band energies (10 atoms, 140 k-points, bands at 4 k-points): 14 s on 4 vCPUs (AMD EPYC).", "Our DFT code, r²SCAN DFPT Γ-point phonons, permittivity and Born charges with their ground state (10 atoms, 180 k-points, further k-points of its own for the field's response): 63 s on 16 vCPUs (AMD EPYC).", "pydefect, finite-size charge corrections, 166 runs: 1 to 3 s each on 4 vCPUs, summing to 5.7 min.", "Its runs, timed or not, include those on the perfect crystal, and any on an element, but not those behind its hull of competing phases."]}}